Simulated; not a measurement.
{"formula": "PuSn2", "space_group": "I4_1/amd", "property": "surface energy and work function", "of": {"face": "(0 0 1)", "termination": "Sn, with Pu at 0.37 Å beneath it as cut"}, "method": {"name": "r²SCAN on a slab", "program": "dft", "known_error": "In our r²SCAN tests on four faces of Fe and Ni, work functions were 0.25 to 1.0 eV too low, and Fe's mean surface energy matched measurement; other magnets' are untested."}, "notes": ["The slab was started in the crystal's magnetic order, and no other was tried at the face.", "Its f electrons can settle in other orbitals than the crystal's, which isn't checked directly. In our tests that moved a metal's surface energy by about 0.1 J/m², and made an oxide's far too high.", "The surface stress is rough: in our test on one face of a metal, it went from 0.8 to 1.9 N/m with the mesh and the thickness.", "The moments are sizes, for each element's outermost atoms, however deep those lie. Each is within a sphere whose radius is about 0.4 of its atom's shortest bond, so a change in that bond at the face changes the value by that alone.", "The cut breaks 18.8 Pu–Sn (3.48 to 3.49 Å), 9.4 Pu–Pu (3.75 Å) and 9.4 Sn–Sn (3.21 Å) bonds per nm², for the two new faces together.", "The slab is bare and stoichiometric. A learned potential (PET-OMat) chose its cut and starting positions, from which r²SCAN relaxed it. A reconstruction may have been missed, and no other thickness was tried.", "The values leave out spin–orbit coupling.", "The remaining notes are on the crystal's structure and ground state.", "A partly filled 5f shell has several states in r²SCAN, and a calculation can end in one that is up to 0.1 eV per atom above the lowest, with another gap and another ranking of the magnetic orders. In our tests, r²SCAN's volumes for metals with moments on plutonium ran from 6% too small to 10% too large.", "The ground state's moments on plutonium are the spins alone, without the orbital moments that spin–orbit coupling brings. The real moments on plutonium, and their order, may be quite different, and in many such metals they vanish.", "DFT can miss strong correlation in the 5f bands of plutonium, so the real states at the Fermi level may be quite different.", "r²SCAN can give a metal moments that are too large, or that the real one lacks, and can choose the wrong order."], "caution": "The crystal's structure or ground state is in some doubt; see the notes after the results.", "structure": {"origin_choice": 2, "cell": {"a": 4.613, "c": 29.579}, "sites": [["Pu", "8e", 0, 0.25, 0.2995], ["Sn", "8e", 0, 0.25, 0.1236], ["Sn", "8e", 0, 0.25, 0.7879]], "relaxed_in": "r²SCAN", "starting_structure": "a calculated one from the Materials Project", "slab": {"atoms": 24, "thickness_A": 14.8, "surface_cell": {"a": 4.59, "b": 9.27, "gamma": 90.0}}}, "values": {"surface_energy_J_per_m2": 0.68, "work_function_eV": 3.49, "tensile_surface_stress_averaged_over_directions_N_per_m": 0.2, "outer_atoms_move_out_from_slab_middle_A": {"Sn": -0.17}, "moment_within_spheres_of_topmost_atoms_μB": {"Pu": 5.23}, "their_moment_within_spheres_in_the_crystal_μB": {"Pu": 5.15}}, "ground_state": {"method": "r²SCAN", "program": "dft", "energy_above_hull_meV_per_atom": 10, "magnetic_order": "antiferromagnetic"}, "notes_on_the_results": {"notes": ["Another cut of this face gives 0.68 J/m².", "The remaining notes are on the crystal's structure and ground state.", "In its magnetic order, a distortion strains the crystal by up to 0.5% and shifts atoms by up to 0.03 Å, which is averaged out in the structure that is given."]}, "run_times": {"this_property": ["The learned potential PET-OMat, first guess at the structure, which DFT may not use (24 atoms): 11 s on 4 vCPUs (AMD EPYC).", "The learned potential PET-OMat, screening and relaxations of candidate slabs, 3 runs (at most 96 atoms): from 65 s (1 face) to 2.5 min (9 faces) on 16 vCPUs (AMD EPYC), summing to 4.7 min.", "r²SCAN relaxation in a fixed cell, 2 runs (24 atoms, 32 k-points, spin-polarised, cell with vacuum, 4 steps): 6.5 to 8.2 min each on 16 vCPUs (AMD EPYC).", "r²SCAN relaxation in a fixed cell, 2 runs (48 atoms, 24 k-points, spin-polarised, cell with vacuum, 5 steps): 5.8 to 6.7 h each on 32 vCPUs (AMD EPYC).", "r²SCAN single point, 2 runs (24 atoms, 72 k-points, spin-polarised, cell with vacuum): 6.2 to 7.5 min each on 16 vCPUs (AMD EPYC).", "r²SCAN single point (24 atoms, 360 k-points, spin-polarised): 7.7 min on 32 vCPUs (AMD EPYC).", "r²SCAN relaxation in a fixed cell, with its SCF unconverged, 6 runs (48 atoms, 24 k-points, spin-polarised, cell with vacuum): 44 min to 2.8 h each on 16 vCPUs (AMD EPYC), summing to 8.4 h.", "r²SCAN relaxation in a fixed cell, out of memory, 2 runs (48 atoms, 24 k-points, spin-polarised, cell with vacuum): 7 to 11 s each on 32 vCPUs (AMD EPYC).", "r²SCAN single point, with its SCF unconverged, 4 runs (48 atoms, 48 k-points, spin-polarised, cell with vacuum): 52 to 92 min each on 32 vCPUs (AMD EPYC), summing to 4.9 h.", "r²SCAN single point, out of memory, 2 runs (48 atoms, 48 k-points, spin-polarised, cell with vacuum): 4 to 6 s each on 32 vCPUs (AMD EPYC).", "Together these used 704 vCPU-hours.", "These runs were for 6 cuts of its faces together."]}}